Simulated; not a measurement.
{"formula": "Na2Ta4O11", "space_group": "R-3c", "property": "relaxed structure and ground state", "method": {"name": "PBEsol", "program": "dft", "in_general": "The crystal is relaxed with density functional theory in a plane-wave PAW code, using PBEsol, a GGA functional, with spin. DFT starts from a learned potential's guess (PET-MAD or PET-OMat) where that lies near the starting structure, and from the starting structure too where the guess goes far. A few collinear magnetic orders are tried wherever a moment survives, and the relaxation keeps the starting symmetry unless such an order lowers it. All this is at 0 K, for perfectly ordered crystals, without zero-point energy, spin–orbit coupling, a Hubbard U or long-range dispersion forces."}, "values": {"volume_Å3_per_atom": 11.98, "density_g_per_cm3": 7.71, "formation_energy_eV_per_atom": -2.802, "band_gap_eV": 3.54, "least_direct_gap_eV": 3.65, "magnetic_order": "none"}, "structure": {"cell": {"a": 6.198, "c": 36.741}, "sites": [["Na", "12c", 0, 0, 0.1661], ["Ta", "6b", 0, 0, 0], ["Ta", "18e", 0.3654, 0, 0.25], ["O", "12c", 0, 0, 0.0944], ["O", "18e", 0.7502, 0, 0.25], ["O", "36f", 0.0309, 0.2769, 0.5307]], "relaxed_in": "PBEsol", "starting_structure": "a measured one from the Crystallography Open Database", "before_relaxation": {"space_group": "R-3c", "cell": {"a": 6.198, "c": 36.56}, "sites": [["Na", "12c", 0, 0, 0.1676], ["Ta", "6b", 0, 0, 0], ["Ta", "18e", 0.3661, 0, 0.25], ["O", "12c", 0, 0, 0.0939], ["O", "18e", 0.75, 0, 0.25], ["O", "36f", 0.0327, 0.2723, 0.5309]]}}, "measured": ["Measured at 293 K: a = 6.198 Å and c = 36.560 Å (Revue de Chimie Minerale 22, 817, 1985; COD 1518102). The relaxed volume is 0.5% larger. In the measured cell, the relaxed fractional coordinates put every atom within 0.06 Å of its measured place."], "notes_on_the_results": {"notes": ["Relaxed Na₂Ta₄O₁₁: space group R-3c, 34 atoms in the primitive cell, 11.98 Å³ per atom, 7.71 g/cm³", "Neighbours: Na has 7 O (3 at 2.46, 1 at 2.63 and 3 at 2.71 Å). Ta1 has 6 O at 1.98 Å [TaO₆ octahedron]. Ta2 has 7 O (6 at 1.96 to 2.02 and 1 at 2.39 Å) [TaO₇ pentagonal bipyramid]. O1 has 3 Ta at 2.02 Å and 1 Na at 2.63 Å. O2 has 3 Ta (2 at 2.01 and 1 at 2.39 Å, the nearest two 156° apart). O3 has 2 Ta at 1.96 and 1.98 Å (135° apart) and 2 Na at 2.46 and 2.71 Å. The shortest Ta–Ta distance is 3.42 Å, Na–Ta 3.58 Å and Na–Na 3.58 Å.", "Formation energy: −2.802 eV per atom, from bcc Na (space group Im-3m), bcc Ta (space group Im-3m) and O₂ molecules.", "Magnetism: no moments survive from a start with parallel spins.", "Band gap (PBEsol): 3.54 eV, indirect, from Γ to a point near k = (0, 0.42, 0.39). The least direct gap is 3.65 eV, at the zone-boundary point k = (0, 0.5, 1). Here k is in the reciprocal axes of the conventional cell."]}, "run_times": {"this_calculation": ["The learned potential PET-MAD, first guess at the structure, which DFT may not use (34 atoms): 15 s on 4 vCPUs (AMD EPYC).", "PBEsol single point, 2 runs (34 atoms): 17 s (100 k-points) and 21 s (32 k-points, spin-polarised) on 4 vCPUs (Intel Xeon).", "PBEsol relaxation (34 atoms, 32 k-points, 6 steps): 11 s on 16 vCPUs (AMD EPYC).", "PBEsol single point with band energies (34 atoms, 32 k-points, bands at 39 k-points): 6 s on 16 vCPUs (AMD EPYC).", "PBEsol single point with band energies, 2 runs (34 atoms, 32 k-points): 15 s (bands at 11 k-points) and 22 s (bands at 21 k-points) on 4 vCPUs (Intel Xeon).", "Together these used 11 vCPU-minutes."]}}